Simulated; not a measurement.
{"molecule": "Co(O2CH)", "what": "The cross section and rate for the ionisation of (formato)cobalt by electrons, with its polarisability, in the gas", "formula": "CHCoO2", "ligands": {"O2CH": "formato"}, "about": "Each species is calculated as one molecule in vacuum, in its lowest form found. Molecules are chosen to fill series, and some have never been made.", "series": ["The ions of M(O2CH), in the gas", "The ions of CoX, in the gas"], "method": {"structure": "The lowest form found of the neutral, a triplet, from starts that the learned potential OrbMol-v2 proposed. It was relaxed in ωB97X-D3(BJ), in PySCF.", "cross_section": "The binary-encounter-Bethe (BEB) model of Kim and Rudd (Phys. Rev. A 50, 3954), a formula with no fitted constant, on the binding and kinetic energies of Hartree–Fock orbitals from PySCF 2.15.1. Those are in def2-TZVP. The level with the largest share (87%) of the orbital that ωB97X-D3(BJ)'s ion lacks is moved to ωB97M-V's vertical ionisation energy, as is any that lies above that, and the others keep Hartree–Fock's energies, which are often too deep. The rates depend strongly on those levels, so they're rougher than the peak. It's the total over all the ions that a collision gives, but leaves out excitation followed by autoionisation. Orbitals of like energies are listed together. Atoms beyond Ne have that basis uncontracted, and SBKJC core potentials, after Huo and Kim (Chem. Phys. Lett. 319, 576). Ionisation from those cores is left out.", "on_G₀W₀'s_levels": "The same sum, on ωB97X-D3(BJ)'s orbitals in that basis, with their binding energies from PySCF's G₀W₀ (density-fitted, by analytic continuation), and with no level moved. Each estimates a band of the photoelectron spectrum, without spin–orbit coupling, though beyond about 20 eV a real band often breaks up into satellites. Levels that DFT puts deeper than 40 eV only keep DFT's energies, and are marked so. A level's make-up is Löwdin's, in the free atoms' orbitals. Each spin has levels of its own, which only roughly stand for the ion's multiplets.", "dipole_and_polarisability": "ωB97M-V without its VV10 term, in PySCF, with all electrons in x2c-TZVPPall and diffuse functions. The polarisability is the electronic part alone, from the dipole in small static fields."}, "checks_against_measurements": ["On 1 measured peak cross section of a transition metal's compound, BEB on Hartree–Fock's levels is off by 0.30 Å² (2.0%), but that is too few to judge. BEB on G₀W₀'s levels is off by 9.7%.", "The rates, and the cross sections away from the peak, aren't checked.", "On 23 measured first photoelectron bands of transition metals' compounds (mostly closed shells), G₀W₀ is off by a mean of 0.25 eV (2.6%) and at most 0.7 eV, which passes the limit of 5% that was set beforehand. Their deeper levels aren't checked.", "On 16 measured polarisabilities (of hydrides, halides, three metallocenes and OsO4), ωB97M-V is off by a mean of 0.31 Å³ (3.6%), which passes the limit of 6% that was set beforehand, as do its trends. It had no case like this one, so this counts as unchecked."], "doubts": ["Some of these results are doubtful; see the notes after them."], "vertical_ionisation_energy_eV": {"ωB97M-V": 7.89, "PBE0-D3(BJ)": 7.75, "r²SCAN-D4": 7.85, "B2GP-PLYP-D3(BJ)": 7.46, "CCSD(T)": 7.81}, "Hartree–Fock_orbitals_[binding_eV,kinetic_eV,electrons]": [[9.4, 167.4, 1, "moved to the ionisation energy"], [10.2, 184.2, 1], [10.7, 196.1, 1], [11.1, 115.9, 1], [11.4, 77.9, 1], [11.6, 68.9, 1], [11.8, 109.0, 1], [12.2, 64.1, 1], [12.5, 65.2, 1], [12.7, 195.7, 2], [13.4, 147.2, 1], [14.2, 194.1, 1], [14.5, 156.9, 1], [15.8, 47.4, 1], [16.0, 62.1, 1], [17.0, 62.3, 1], [17.3, 75.1, 1], [18.4, 58.1, 2], [21.7, 48.5, 2], [35.1, 77.2, 2], [38.3, 68.1, 2], [74.2, 112.8, 3], [81.1, 114.4, 3], [117.6, 59.6, 1], [123.4, 60.1, 1], [308.8, 436.1, 2], [558.4, 794.4, 4]], "BEB_cross_section_Å²": {"8 eV": 0.00328, "10 eV": 0.0675, "12 eV": 0.223, "15 eV": 0.9, "20 eV": 2.28, "30 eV": 4.6, "50 eV": 6.93, "70 eV": 7.84, "100 eV": 8.21, "200 eV": 7.45, "500 eV": 4.98, "1000 eV": 3.2}, "its_peak": {"eV": 105, "Å²": 8.21}, "BEB_rate_coefficient_for_Maxwellian_electrons_m³_per_s": {"kT = 2 eV": {"value": 1.6e-16, "with_the_methods'_highest_and_lowest_ionisation_energies": [1.6e-16, 1.8e-16]}, "kT = 3 eV": {"value": 1.3e-15, "with_the_methods'_highest_and_lowest_ionisation_energies": [1.3e-15, 1.4e-15]}, "kT = 5 eV": {"value": 8.5e-15, "with_the_methods'_highest_and_lowest_ionisation_energies": [8.5e-15, 8.7e-15]}, "kT = 10 eV": {"value": 4.7e-14, "with_the_methods'_highest_and_lowest_ionisation_energies": [4.7e-14, 4.7e-14]}}, "on_G₀W₀'s_levels": {"G₀W₀_levels_[binding_eV,kinetic_eV,electrons,make-up]": [[7.6, 164.7, 1, "81% Co 3d"], [7.9, 195.5, 1, "96% Co 3d"], [8.2, 199.6, 1, "98% Co 3d"], [9.1, 155.3, 1, "53% Co 3d, 44% O 2p"], [9.4, 190.6, 2, "87% Co 3d"], [9.7, 202.9, 1, "95% Co 3d"], [10.3, 143.3, 1, "50% Co 3d, 49% O 2p"], [11.0, 68.2, 2, "94% O 2p"], [11.2, 141.1, 1, "56% Co 3d, 43% O 2p"], [11.6, 59.0, 1, "68% O 2p"], [11.7, 76.3, 1, "58% O 2p"], [11.8, 119.9, 1, "56% O 2p, 40% Co 3d"], [14.8, 48.0, 2, "60% O 2p, 36% C 2p"], [15.6, 66.0, 2, "74% O 2p"], [16.4, 60.8, 2, "58% O 2p"], [19.7, 47.0, 2, "25% C 2p, 21% O 2p"], [29.9, 78.7, 2, "68% O 2s, 28% C 2p"], [32.9, 68.6, 2, "55% O 2s, 25% C 2s"], [65.5, 113.0, 3, "100% Co 3p", "DFT's"], [68.6, 114.1, 3, "100% Co 3p", "DFT's"], [103.6, 59.6, 1, "100% Co 3s", "DFT's"], [106.4, 60.0, 1, "100% Co 3s", "DFT's"], [282.5, 435.5, 2, "99% C 1s", "DFT's"], [522.5, 793.8, 4, "100% O 1s", "DFT's"]], "BEB_cross_section_Å²": {"8 eV": 0.0166, "10 eV": 0.237, "12 eV": 0.713, "15 eV": 1.72, "20 eV": 3.53, "30 eV": 6.23, "50 eV": 8.85, "70 eV": 9.79, "100 eV": 10.1, "200 eV": 9.03, "500 eV": 5.98, "1000 eV": 3.84}, "its_peak": {"eV": 98, "Å²": 10.1}, "BEB_rate_coefficient_for_Maxwellian_electrons_m³_per_s": {"kT = 2 eV": 3.8e-16, "kT = 3 eV": 2.5e-15, "kT = 5 eV": 1.4e-14, "kT = 10 eV": 6.6e-14}, "agreement": "Its first level, at 7.57 eV, is 3% below ωB97M-V's vertical ionisation energy without its spin–orbit shift. Its peak is 23% above that on Hartree–Fock's levels, and its rate at kT = 3 eV is 95% above theirs."}, "in_ωB97M-V": {"dipole_moment_D": 2.86, "mean_polarisability_Å³": 6.95}, "atoms_in_ωB97X-D3(BJ)_Å": "Co 0.000 0.000 0.000; O 1.799 0.856 0.438; C 2.307 -0.301 0.351; O 1.618 -1.315 0.078; H 3.388 -0.415 0.523", "notes_on_the_results": {"doubts": ["In the reference determinant of B2GP-PLYP-D3(BJ), Co(O2CH) is a mixture of spins (⟨S²⟩ is 2.97, against 2.00 for a pure triplet), which makes B2GP-PLYP-D3(BJ) less sure.", "In B2GP-PLYP-D3(BJ), Co(O2CH) slid away from the electronic state that it started in."]}, "run_times": ["ωB97X-D3(BJ) relaxations of a neutral species, with its vibrations, and its single points in four functionals and with spin–orbit coupling, and its ions at that structure, its Hartree–Fock orbitals and its dipole in small fields, in PySCF (5 atoms): 1,457 s on 4 vCPUs (AMD EPYC).", "ωB97X-D3(BJ) single points of a neutral and its cation, with the neutral's Hartree–Fock orbitals and G0W0 levels, in PySCF (5 atoms): 97 s on 4 vCPUs (AMD EPYC)."]}